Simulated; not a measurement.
{"material": "amorphous Al₆₂Zr₃₃Ti₅ oxide", "family": "amorphous high-κ oxides", "design": {"base": "Al", "second": "Zr", "second_percent": 33, "third": "Ti", "third_percent": 5, "fourth": null, "fourth_percent": 0, "nitrogen": 0}, "nominal_atomic_percent": {"Al": 23.05, "O": 62.83, "Ti": 1.86, "Zr": 12.27}, "method": "One cell of this glass, which learned potentials quenched from the melt and DFT then relaxed. One cell's values scatter about the glass's. Springs kept the hot anions from pairing. So fast a quench leaves more disorder than a real glass has, and the composition may really crystallise or unmix. VASP then calculated the cells in r²SCAN+rVV10 at one k-point, without spin. A cell counts as relaxed if no force is over 0.15 eV/Å. A learned potential proposes how the ions follow a strain or a field, and directions in which it slides are pinned. That can leave one cell's modulus a fifth too high. The moduli are Voigt's averages, an upper bound. Neighbours are counted within 1.32 times the cation's usual distance to its three nearest anions, and their means are over the cations. The mean bond length averages each kind of bond's median. The formation energy is from the elements' crystals and molecules, whose runs had their own cutoff and k-meshes, with no correction. The electrons' responses are plain r²SCAN's. The spectrum is of independent electrons on a finer mesh, with the empty bands raised by HSE06's shift. Tauc's line is fitted where α is 30,000 to 200,000 per cm, and no gap is given where it ends well below the cells' lowest transitions. The index is at 633 nm, from ε∞ in a finite field, with that spectrum's dispersion.", "check_against_measurements": {"summary": "Against measurements on dense films and bulk glasses of oxides and oxynitrides, this method's mean error, and its root-mean-square error in a change, were: density 1% low and 5% (45 cases); Young's modulus 18% low and 21% (29 cases); index 1% high and 3% (34 cases); dielectric constant κ 3% low and 37% (76 cases); Tauc gap 13% low and 23% (31 cases, and 1 with no value). Over amorphous materials of all sorts, they were 1% high and 2% for 50 bond lengths, and 1% high and 13% for 53 coordination numbers. No formation energy or thermal conductivity was compared.", "properties": {"density": {"bar": "met", "least_change_taken_as_resolved": "12%"}, "Young's modulus": {"bar": "missed, with an error in a change of 21% (23% among films), against a bar of 11% and 64% for predicting no change", "least_change_taken_as_resolved": "26%"}, "refractive index": {"bar": "missed, with an error in a change of 4.1% among films, against a bar of 3.5% and 19% for predicting no change", "least_change_taken_as_resolved": "7%"}, "dielectric constant κ": {"bar": "missed, with an error in a change of 37% (45% among films), against a bar of 15% and 90% for predicting no change", "least_change_taken_as_resolved": "57%"}, "Tauc gap": {"bar": "missed, with an error in a change of 23%, against a bar of 9% and 39% for predicting no change", "least_change_taken_as_resolved": "26%"}, "mean bond length": {"bar": "missed, with an error in a change of 2.7% among films, against a bar of 2% and 22% for predicting no change", "least_change_taken_as_resolved": "4%"}, "mean coordination number": {"bar": "missed, with an error in a change of 13% (15% among films), against a bar of 10% and 69% for predicting no change", "least_change_taken_as_resolved": "17%"}}}, "known_limit": "In the comparison with measurements, five of nine films with much La or Zr had a calculated κ of 1.6 to 1.8 times the measured one, though two of LaLuO₃ had a third too little. So a rise in κ that comes from adding either may not be real.", "atoms_in_the_cell": {"Al": 24, "O": 64, "Ti": 2, "Zr": 12}, "density_g_per_cm3": 4.207, "youngs_modulus_gpa": 184.45, "mean_coordination": 5.474, "mean_bond_length_angstrom": 1.957, "formation_energy_ev_per_atom": -3.375, "bulk_modulus_gpa": 137.815, "shear_modulus_gpa": 72.224, "failures": [], "structure_from_the_learned_potential": {"cubic_cell_side_angstrom": 10.424, "positions_angstrom": {"Al": [[2.696, 3.807, 4.987], [7.564, 1.879, 6.556], [9.926, 5.125, 4.761], [8.559, 0.893, 9.148], [7.077, 7.321, 8.842], [9.243, 6.856, 0.9], [5.889, 2.039, 9.546], [9.983, 7.918, 3.514], [10.376, 2.122, 4.965], [7.527, 5.255, 6.381], [9.801, 8.774, 9.141], [5.152, 5.249, 8.664], [5.354, 3.519, 5.877], [7.829, 4.558, 10.128], [7.742, 3.919, 3.929], [6.573, 9.682, 0.818], [9.928, 6.35, 7.356], [2.301, 6.481, 8.517], [4.639, 3.072, 2.858], [7.352, 2.138, 1.584], [1.348, 6.056, 2.03], [2.084, 1.819, 2.354], [1.897, 6.953, 5.337], [4.331, 0.568, 1.57]], "O": [[4.833, 0.808, 8.771], [1.57, 4.493, 1.285], [0.389, 0.38, 5.559], [3.653, 3.24, 6.402], [8.646, 7.667, 2.299], [0.646, 1.372, 3.411], [5.894, 6.713, 2.29], [2.858, 2.881, 3.489], [8.03, 5.63, 4.544], [10.07, 1.797, 9.214], [2.762, 10.372, 10.066], [0.726, 8.378, 4.931], [0.432, 9.23, 2.552], [2.771, 7.104, 2.084], [6.651, 3.298, 2.731], [5.042, 1.285, 3.112], [0.573, 7.121, 0.802], [9.379, 2.223, 6.579], [9.122, 2.476, 1.412], [1.07, 3.383, 5.672], [3.554, 2.183, 1.163], [3.952, 9.497, 7.215], [5.714, 1.677, 6.028], [8.708, 7.544, 9.79], [1.876, 1.322, 7.778], [8.256, 0.12, 0.34], [0.801, 5.543, 8.352], [0.359, 9.737, 10.272], [0.955, 1.641, 0.985], [8.692, 8.399, 4.68], [5.991, 1.04, 0.761], [8.065, 0.96, 2.924], [6.611, 9.357, 2.584], [0.139, 6.172, 3.318], [0.009, 8.067, 7.659], [2.554, 5.506, 4.428], [7.269, 1.761, 8.329], [5.494, 6.564, 4.857], [1.763, 3.135, 9.546], [6.463, 8.825, 9.666], [5.986, 9.008, 5.069], [5.295, 7.265, 8.09], [5.891, 4.779, 7.096], [2.72, 0.032, 2.342], [3.189, 0.575, 5.185], [4.824, 4.143, 4.294], [4.631, 9.371, 0.868], [6.652, 5.709, 9.569], [9.467, 3.516, 4.068], [7.964, 0.398, 5.654], [2.691, 7.922, 9.537], [8.95, 5.134, 0.957], [9.236, 4.09, 9.144], [4.238, 4.513, 1.721], [3.169, 8.133, 4.634], [8.002, 6.774, 7.333], [7.042, 3.077, 0.08], [9.229, 4.738, 6.687], [2.85, 6.839, 6.872], [4.795, 3.471, 9.379], [8.898, 9.933, 8.151], [3.484, 5.438, 9.35], [7.211, 3.47, 5.577], [0.383, 6.19, 5.817]], "Ti": [[3.347, 3.909, 0.135], [1.477, 1.099, 9.512]], "Zr": [[0.165, 3.399, 7.672], [3.789, 1.178, 6.953], [9.535, 9.452, 6.178], [4.577, 7.882, 6.138], [6.96, 7.594, 3.69], [2.033, 8.757, 0.887], [4.287, 6.046, 3.187], [1.879, 9.948, 4.262], [10.416, 3.538, 0.366], [9.769, 0.493, 1.806], [6.496, 0.297, 4.178], [4.434, 9.165, 9.178]]}}, "structure_relaxed_by_dft": {"cubic_cell_side_angstrom": 10.414, "positions_angstrom": {"Al": [[2.741, 3.842, 4.941], [7.566, 1.894, 6.557], [10.156, 4.95, 4.841], [8.541, 0.874, 9.153], [7.079, 7.313, 8.835], [9.243, 6.831, 0.908], [5.879, 2.038, 9.544], [9.968, 7.868, 3.538], [10.343, 2.108, 4.931], [7.547, 5.261, 6.357], [9.791, 8.76, 9.138], [5.15, 5.236, 8.649], [5.347, 3.524, 5.886], [7.821, 4.54, 10.111], [7.73, 3.965, 3.936], [6.568, 9.659, 0.825], [9.933, 6.347, 7.355], [2.298, 6.473, 8.508], [4.649, 3.07, 2.854], [7.342, 2.142, 1.598], [1.358, 6.04, 2.057], [2.083, 1.817, 2.334], [1.903, 6.98, 5.338], [4.339, 0.571, 1.58]], "O": [[4.841, 0.798, 8.77], [1.586, 4.485, 1.294], [0.383, 0.391, 5.537], [3.623, 3.27, 6.402], [8.64, 7.623, 2.314], [0.639, 1.384, 3.384], [5.894, 6.728, 2.246], [2.856, 2.887, 3.457], [7.923, 5.654, 4.551], [10.052, 1.782, 9.205], [2.741, 10.346, 10.007], [0.708, 8.379, 4.942], [0.429, 9.201, 2.568], [2.777, 7.109, 2.086], [6.64, 3.301, 2.75], [5.037, 1.288, 3.115], [0.578, 7.105, 0.832], [9.395, 2.219, 6.568], [9.11, 2.439, 1.381], [1.016, 3.511, 5.538], [3.556, 2.166, 1.131], [3.918, 9.501, 7.214], [5.692, 1.691, 6.062], [8.709, 7.523, 9.79], [1.832, 1.425, 7.755], [8.252, 0.078, 0.341], [0.8, 5.529, 8.365], [0.359, 9.718, 10.263], [0.967, 1.633, 0.962], [8.668, 8.409, 4.675], [5.999, 1.029, 0.768], [8.059, 0.948, 2.921], [6.589, 9.342, 2.59], [0.157, 6.121, 3.354], [0.039, 8.065, 7.667], [2.558, 5.544, 4.395], [7.272, 1.769, 8.332], [5.415, 6.579, 4.806], [1.751, 3.156, 9.54], [6.453, 8.798, 9.673], [5.998, 9.001, 5.091], [5.298, 7.266, 8.073], [5.897, 4.793, 7.077], [2.712, 0.037, 2.333], [3.17, 0.613, 5.195], [4.783, 4.133, 4.306], [4.601, 9.368, 0.863], [6.65, 5.696, 9.549], [9.424, 3.491, 4.051], [7.957, 0.411, 5.653], [2.686, 7.898, 9.535], [8.953, 5.107, 0.945], [9.224, 4.056, 9.128], [4.255, 4.489, 1.699], [3.141, 8.194, 4.654], [8.022, 6.772, 7.335], [7.011, 3.083, 0.099], [9.252, 4.73, 6.664], [2.857, 6.836, 6.868], [4.782, 3.461, 9.334], [8.874, 9.909, 8.145], [3.488, 5.431, 9.339], [7.209, 3.457, 5.578], [0.414, 6.206, 5.839]], "Ti": [[3.329, 3.893, 0.116], [1.455, 1.08, 9.498]], "Zr": [[0.18, 3.379, 7.693], [3.776, 1.197, 6.964], [9.522, 9.441, 6.175], [4.577, 7.895, 6.133], [6.95, 7.563, 3.704], [2.045, 8.743, 0.896], [4.295, 6.039, 3.125], [1.876, 9.942, 4.264], [10.414, 3.532, 0.378], [9.761, 0.471, 1.807], [6.502, 0.293, 4.175], [4.428, 9.145, 9.163]]}}, "run_times": ["melt and quench on the learned potential PET-MAD-S 1.6 (with VASP's single points, to correct its pressure), 6 runs (97 to 102 atoms): 6,139 to 10,483 s each on 4 vCPUs (AMD EPYC).", "r²SCAN+rVV10 relaxation in VASP, 6 runs (97 to 102 atoms): 316 to 1,600 s each on 16 vCPUs (AMD EPYC).", "r²SCAN response to a field in VASP, 4 runs (97 to 102 atoms): 1,303 to 3,072 s each on 16 vCPUs (AMD EPYC).", "r²SCAN+rVV10 force constants in VASP, 4 runs (97 to 102 atoms): 624 to 908 s each on 16 vCPUs (AMD EPYC).", "r²SCAN+rVV10 elastic constants in VASP, 6 runs (97 to 102 atoms): 801 to 2,696 s each on 16 vCPUs (AMD EPYC, Intel Xeon).", "HSE06 levels in VASP, 4 runs (97 to 102 atoms): 137 to 281 s each on 16 vCPUs (AMD EPYC).", "r²SCAN optical spectrum in VASP, 4 runs (97 to 102 atoms): 641 to 1,124 s each on 16 vCPUs (AMD EPYC)."]}